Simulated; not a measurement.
{"formula": "Pb3O4", "space_group": "Pbam", "property": "spin–orbit splittings at the band edges", "method": {"name": "r²SCAN with spin–orbit coupling", "program": "dft", "known_error": "In our tests on 11 semiconductors with no atom heavier than tellurium, r²SCAN's split-off energies were typically 5% under the measured ones (in Carrier and Wei, arXiv:cond-mat/0403409), while its gaps are usually too narrow, and its spin splittings have had only one test against measurement (Sakano et al., arXiv:1205.3005)."}, "notes": ["The bands, and so the gap, were made self-consistent with spin–orbit coupling, with no atom moved.", "The crystal has an inversion, which with time reversal keeps every level twofold, so no band's spins are split.", "Coordinates of k are in the reciprocal axes of the conventional cell.", "The remaining notes are on the crystal's structure and ground state.", "The gap in r²SCAN is typically 20 to 30% too narrow, by our tests."], "caution": "The crystal's structure or ground state is in some doubt; see the notes after the results.", "values": {"r²SCAN_gap_without_the_coupling_eV": 1.35, "r²SCAN_gap_with_the_coupling_eV": 1.3, "valence_top_at": "zone-boundary point k = (0, 0, 0.5)", "conduction_bottom_at": "near k = (0.48, 0, 0)", "valence_spin_splitting_meV": 0, "valence_spin_splitting_coefficient_α_eV_Å": 0, "conduction_spin_splitting_meV": 0, "conduction_spin_splitting_coefficient_α_eV_Å": 0}, "measured": ["Measured on Pb3O4 (P42/mbc): band gap 2.1 eV (powder, optical).", "Measured on Pb3O4 (red lead, P42/mbc): band gap 2.25 eV."], "structure": {"cell": {"a": 6.952, "b": 9.948, "c": 3.449}, "sites": [["Pb", "2a", 0, 0, 0], ["Pb", "4h", 0.0071, 0.3099, 0.5], ["O", "4g", 0.1495, 0.1906, 0], ["O", "4h", 0.1559, 0.9078, 0.5]], "relaxed_in": "r²SCAN", "starting_structure": "a calculated one from the Materials Project"}, "ground_state": {"method": "r²SCAN", "program": "dft", "energy_above_hull_meV_per_atom": 35, "magnetic_order": "none"}, "notes_on_the_results": {"notes": ["Without the coupling, neither edge is a threefold level that lies clear of the other bands, so no split-off energy is given.", "The remaining notes are on the crystal's structure and ground state.", "The crystal lies 35 meV per atom above another structure of this formula, a measured one (COD 9012124) in space group P4_2/mbc."]}, "run_times": {"this_property": ["r²SCAN+SOC single point with band energies (14 atoms, 40 k-points, with a search for the band edges): 3.5 min on 16 vCPUs (AMD EPYC)."]}}